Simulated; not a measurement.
{"formula": "Ba3Cr2NpO9", "space_group": "P-3m1", "property": "electric field gradients and quadrupole couplings", "method": {"name": "r²SCAN+U (U = 1 eV on Cr and 1 eV on Np)", "program": "dft", "known_error": "In our tests on 74 crystals, none a known magnet or with a U, 83 quadrupole couplings lay typically 10% from the measured ones, but small ones can be far off, and in four salts with nearly degenerate d orbitals Fe's Mössbauer splittings were mostly 1.6 to 3 times too large."}, "notes": ["The gradients are for atoms at rest. Vzz is the tensor's principal value of largest size. A coupling is the size of eQVzz/h, for the isotope's tabulated quadrupole moment Q (Stone, IAEA, INDC(NDS)-0833, 2021). A site's number counts its element's sites in the structure's order.", "Spin–orbit coupling is left out, which can move the gradients at and beside Np. In our tests it moved some heavy elements' by next to nothing, and Bi's in Bi₂Se₃ by over half.", "The gradients are those of the magnetic state, whose order, uneven filling of the orbitals or slight distortion can give a site a gradient or an asymmetry that the structure's symmetry forbids. Where it makes a site's atoms differ, the largest is given. An NQR line leaves out the hyperfine field of that order, which would split it.", "The remaining notes are on the crystal's structure and ground state.", "The ground state's moments on neptunium are the spins alone, without the orbital moments that spin–orbit coupling brings. The real moments on neptunium, and their order, may be quite different, or they may vanish.", "In our tests on oxides, the gap in r²SCAN with a U missed measured ones by 0.5 eV on average, and was about as often too wide as too narrow.", "With spin–orbit coupling a gap in r²SCAN+U is usually too narrow, so it needn't be nearer the real one than the gap without.", "r²SCAN+U can choose the wrong magnetic order, or give one to a crystal that really has none."], "caution": "The crystal's structure or ground state is in some doubt; see the notes after the results.", "structure": {"cell": {"a": 5.752, "c": 7.121}, "sites": [["Ba", "1a", 0, 0, 0], ["Ba", "2d", "1/3", "2/3", 0.3093], ["Cr", "2d", "1/3", "2/3", 0.8478], ["Np", "1b", 0, 0, 0.5], ["O", "3e", 0.5, 0, 0], ["O", "6i", 0.1683, 0.8317, 0.6697]], "relaxed_in": "r²SCAN+U (U = 1 eV on Cr and 1 eV on Np)", "starting_structure": "a calculated one from the Alexandria database"}, "values": {"sites": {"Ba1": {"Vzz_1e21_V_per_m2": 6.09, "asymmetry": 0.0, "isotope": "137Ba", "quadrupole_coupling_size_MHz": 34.7, "highest_NQR_line_MHz": 17.4}, "Ba2": {"Vzz_1e21_V_per_m2": -1.57, "asymmetry": 0.0, "isotope": "137Ba", "quadrupole_coupling_size_MHz": 8.98, "highest_NQR_line_MHz": 4.49}, "Cr": {"Vzz_1e21_V_per_m2": 0.04, "asymmetry": 0.0, "isotope": "53Cr", "quadrupole_coupling_size_MHz": 0.146, "highest_NQR_line_MHz": 0.073}, "Np": {"Vzz_1e21_V_per_m2": null}, "O1": {"Vzz_1e21_V_per_m2": 7.95, "asymmetry": 0.02, "Vzz_axis": "towards a neighbouring Cr", "isotope": "17O", "quadrupole_coupling_size_MHz": 4.92, "highest_NQR_line_MHz": 1.48}, "O2": {"Vzz_1e21_V_per_m2": 4.3, "asymmetry": 0.01, "Vzz_axis": "along its bonds to Cr and Np", "isotope": "17O", "quadrupole_coupling_size_MHz": 2.66, "highest_NQR_line_MHz": 0.798}}}, "ground_state": {"method": "r²SCAN+U", "program": "dft", "energy_above_hull_meV_per_atom": 0, "magnetic_order": "antiferromagnetic"}, "notes_on_the_results": {"notes": ["In 10²¹ V/m², Vzz comes out as −9.17 (asymmetry 0.00) at Np. That isn't given as a value, since the f shell may be partly filled, and this calculation can't be relied on for which of its orbitals are filled.", "By Löwdin's projections, O1's p orbital along the axis of Vzz holds 1.55 electrons, and the two across it 1.73 each on average; O2's p orbital along the axis of Vzz holds 1.53 electrons, and the two across it 1.65 each on average. These counts move charge from anions to cations, so they compare only between sites with like neighbours, and to about 0.03 electron. In our tests an imbalance of under 0.2 electron followed the gradient poorly.", "The remaining notes are on the crystal's structure and ground state.", "The electrons with a U may settle in several states, and this is the lowest that a search found in this cell."]}, "run_times": {"this_property": ["r²SCAN+U single point with electric field gradients (30 atoms, 144 k-points, spin-polarised): 24 s on 16 vCPUs (AMD EPYC).", "r²SCAN+U single point (30 atoms, 144 k-points, spin-polarised): 45 s on 16 vCPUs (Intel Xeon).", "Together these used 18 vCPU-minutes."]}}